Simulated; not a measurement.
{"formula": "MgZr3As4", "space_group": "Cmmm", "property": "optical response and colour of a metal", "method": {"name": "r²SCAN", "program": "dft", "known_error": "In our tests on 21 metals, its reflectance near 633 nm missed the measured one by 4 percentage points in the median, but by 19 to 28 in copper, TiN and AuAl₂, and in an earlier test by 38 in VN."}, "notes": ["The spectrum is that of independent particles, without local fields or spin–orbit coupling. The free electrons' damping isn't calculated, but taken as 0.1 eV. The transitions between bands are smeared by 0.1 eV, and their lifetimes, which would smooth peaks and dips, are left out.", "A reflectance is a flat surface's at normal incidence, and the colour is that of its mirror reflection in daylight. They and ε are means over polarisations. The film is free-standing and has that mean ε, and the sunlight is AM1.5G. The sphere is far smaller than the wavelength, and a value for a range is a mean over photon energy. The dip is the lowest clear local minimum from 390 to 750 nm, and its place is only rough.", "The lowest plasmon is taken as the first energy at which ε₁ rises through zero with an ε₂ under 2, or under 5 if that zero is sharp. The strongest peak of energy loss can lie far higher. Over 8 eV ε₁ often grazes zero, so the plasmon can be many eV wide, and another zero could have counted. Its energy hasn't been tested against measurement."], "structure": {"cell": {"a": 7.749, "b": 10.96, "c": 3.853}, "sites": [["Mg", "2a", 0, 0, 0], ["Zr", "2b", 0.5, 0, 0], ["Zr", "4f", 0.25, 0.25, 0.5], ["As", "4h", 0.2478, 0, 0.5], ["As", "4i", 0, 0.2491, 0]], "relaxed_in": "r²SCAN", "starting_structure": "a calculated one from the Alexandria database"}, "values": {"unscreened_plasma_energy_of_free_electrons_eV": 4.2, "least_unscreened_plasma_energy_over_polarisations_eV": 4.03, "polarisation_of_plasmon_and_onset": "none, as they are those of the mean ε", "lowest_plasmon_eV": 18.06, "interband_onset_eV": null, "reflectance_percent": {"450 nm": 34, "550 nm": 39, "633 nm": 47, "650 nm": 47}, "permittivity_at_633_nm": {"ε1": 2.7, "ε2": 16}, "dip_in_reflectance": {"wavelength_nm": 440, "reflectance_percent": 34}, "interband_ε2": {"0.5 eV": 16, "0.75 eV": 12, "1 eV": 9.8, "1.25 eV": 9.4, "1.5 eV": 12, "2 eV": 15, "3 eV": 9.5, "5 eV": 11}, "colour_CIELAB": {"L*": 69, "a*": 6, "b*": 7, "C*": 9}, "sunlight_absorbed_by_an_opaque_piece_percent": 54, "daylight_through_a_10_nm_film_percent": 38, "width_of_hyperbolic_range_eV": 0.0, "absorption_of_a_small_sphere_in_water_um2_per_um3": {"400 to 700 nm": 15, "700 to 1350 nm": 8.9}, "mean_interband_ε2_from_800_to_2500_nm": 11}, "ground_state": {"method": "r²SCAN", "program": "dft", "energy_above_hull_meV_per_atom": 33, "magnetic_order": "none"}, "notes_on_the_results": {"notes": ["The free electrons' plasma energy is 4.20 eV (4.0 along a, 4.4 along b and 4.2 along c). The mean ε₁ first rises through zero at 1.18 eV, but with an ε₂ of 10 that is too damped to count as a plasmon. The lowest zero that is sharp, or has little loss, is the plasmon at 18.06 eV.", "Up to 8 eV, the mean ε₂ of the transitions between bands has local peaks of 16 at 1.9 eV and 14 at 4.1 eV. It is already over 1 at 0.3 eV, the lowest energy that is looked at, so no onset is given. A clear window, in which it stays under 1 just above the plasmon, is looked for only where the plasmon lies under 5 eV.", "At 633 nm, by axis, ε is 3.6 + 15i along a, 5.4 + 15i along b and −0.82 + 17i along c. Depending on the polarisation, it reflects 45% along a, 44% along b and 52% along c, a contrast of 8 points.", "Between 0.5 and 5 eV, a small sphere of it in water absorbs with its most prominent peak at 1.15 eV, where its cross-section for each volume is 11 μm² per μm³ and ε is −2.0 + 11i for the polarisation that absorbs most. By 5 eV that cross-section has risen further, to 45. The sphere's plasmon needs ε₁ near −3.5 and a small ε₂.", "From 1.93 eV to 2.14 eV, ε₁ is negative for one polarisation and positive for another, and that is the widest of several such stretches. But to count as hyperbolic it has to be larger in size than ε₂ in both, and no such range is 0.05 eV wide. Within that stretch it comes nearest at 2.04 eV, where ε is 2.1 + 14i along a, 3.9 + 14i along b and −1.3 + 14i along c."]}, "run_times": {"this_property": ["r²SCAN single point with independent-particle optics (8 atoms, 384 k-points, 192-point k-mesh for the optics, 117 bands, k·p interpolation between the k-points): 97 s on 4 vCPUs (AMD EPYC)."]}}